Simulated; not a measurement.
{"formula": "AgSnO(PO4)", "space_group": "C2/c", "property": "point defect", "of": {"defect": "O vacancy", "site": ["O", "8f", 0.1779, 0.4233, 0.9006]}, "method": {"name": "HSE06 supercell at one k-point, with the atoms held where r²SCAN left them after a search in PBEsol, and corrected for its size", "program": "VASP 6.6.1, with our DFT code for the band gap and the permittivities, and pydefect 0.10.1 for the correction", "known_error": "Seven anion vacancies' levels were 0.5 eV from measured ones on average."}, "notes": ["Only the nearest neighbours are listed, so longer bonds may be left out.", "The remaining notes are on the crystal's structure and ground state.", "r²SCAN puts Cu's and Ag's filled d levels too high, so such a compound's gap is typically 0.8 to 1.5 eV too narrow, and can close."], "caution": "Some of these results are doubtful; see the notes after them.", "structure": {"cell": {"a": 6.944, "b": 8.795, "c": 7.253, "beta": 116.1}, "sites": [["Ag", "4e", 0, 0.3363, 0.25], ["Sn", "4a", 0, 0, 0], ["P", "4e", 0, 0.6818, 0.25], ["O", "4e", 0, 0.0827, 0.25], ["O", "8f", 0.0905, 0.2173, 0.6317], ["O", "8f", 0.1779, 0.4233, 0.9006]], "relaxed_in": "r²SCAN", "starting_structure": "a calculated one from the Alexandria database"}, "values": {"host_band_gap_eV": 3.19, "stable_charges": [2, 0, -2], "further_charges_may_be_stable": true, "transition_levels": [{"charges": "+2/0", "above_valence_band_eV": 1.99, "below_conduction_band_eV": 1.2}, {"charges": "0/-2", "above_valence_band_eV": 3.14, "below_conduction_band_eV": 0.05}]}, "ground_state": {"method": "r²SCAN", "program": "our DFT code", "energy_above_hull_meV_per_atom": 30, "magnetic_order": "none"}, "notes_on_the_results": {"notes": ["Charges from +2 to −2 were calculated, in a supercell of 80 atoms whose images lie 10.3 Å apart. There, at one mean-value k-point, away from Γ, VASP relaxed 13 defect structures with PBEsol, and then, with r²SCAN, the best at each charge that the defect held. A relaxation stops, often at its first step in the second functional, once it is predicted to gain under 4 meV more in the first or 8 meV in the second, and that gain is counted. One that runs out of steps may have up to 50 meV left. The size correction (after Kumagai and Oba) uses a static permittivity of 8.1 to 11.5 by axis. Of three sites it is on the one that is lowest at a charge of +2, by 0.40 and 1.14 eV in PBEsol. Its other charges were started only there, and on another site its levels may differ.", "VASP then ran HSE06 on five of the defect's structures and on the perfect cell, with the atoms held. Those are the states that were stable in r²SCAN or might become so, and the hybrid hasn't tested any other charge. The valence-band top is the perfect cell's highest level, moved by r²SCAN's step from its k-point to the true top, and the gap of 3.2 eV is HSE06's by our DFT code. These values leave out spin–orbit coupling, which narrows the ground state's gap by 0.06 eV.", "As the Fermi level rises through the gap, the defect's charge goes from +2 to 0, then −2. (+2/0) lies 1.99 eV above the valence-band top and 1.20 eV below the conduction-band bottom. It takes more than one electron at once (negative U), and there the charge +1 lies 0.35 eV higher. (0/−2) lies 3.14 eV above the valence-band top and 0.05 eV below the conduction-band bottom. It takes more than one electron at once, but there the charge −1 lies 0.08 eV higher, so near that a negative U isn't shown.", "Counting from the valence-band top, the study from r²SCAN's energies, in the same gap, has (+2/0) at 1.82 eV; (0/−2) at 3.11 eV.", "At a charge of +2, one P atom nearby moves 1.0 Å away from the site, and then has 4 O at 1.52 to 1.66 Å. At a charge of 0, its nearest P (at first 1.54 Å away) moves about 0.2 Å inwards. At a charge of −2, one Ag atom nearby moves 1.0 Å towards the site, and then has 5 O at 2.45 to 2.77 Å and 1 P at 2.49 Å.", "That near the conduction-band bottom, and at so high a charge, (0/−2) may not lie in the gap at all, given the error of the correction for the cell's size.", "HSE06 often makes so wide a gap too narrow, by a few tenths of an eV or, in the widest, by over 2 eV, so levels may lie further from one edge or both than is given, and one just inside the true gap may be missed."]}, "run_times": {"this_property": ["Our DFT code, r²SCAN single point (16 atoms, 48 k-points): 16 s on 4 vCPUs (Intel Xeon).", "Our DFT code, HSE06 single point with band energies (16 atoms, 48 k-points, bands at 2 k-points): 29 s on 16 vCPUs (AMD EPYC).", "Our DFT code, r²SCAN single point with band energies (16 atoms, 100 k-points, bands at 4 k-points): 20 s on 4 vCPUs (Intel Xeon).", "Our DFT code, r²SCAN DFPT Γ-point phonons, permittivity and Born charges with their ground state (16 atoms, 84 k-points, further k-points of its own for the field's response): 1.9 min on 16 vCPUs (Intel Xeon).", "pydefect, finite-size charge corrections, 18 runs: 2 to 3 s each on 4 vCPUs, summing to 41 s.", "Its runs, timed or not, include those on the perfect crystal, and the semilocal search for the defect's structures."]}}